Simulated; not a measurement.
{"formula": "C10H18N2NiO8", "space_group": "P2_1/c", "property": "Bader charges", "method": {"name": "r²SCAN+rVV10, with Bader's analysis of the density", "program": "our DFT code", "known_error": "In our tests on over 100 crystals, our DFT code's and VASP's mean charges of an element differed by 0.01 e in the median, and by about 0.3 e at most, in perchlorates, where our DFT code's match a calculation with all the electrons."}, "notes": ["Sites are numbered by element in the order of the structure's list, and are given only where an element's atoms differ by 0.05 e or more.", "A Bader charge is not an oxidation state: in a salt it's usually smaller, and in an alloy it also counts how the atoms share the space.", "Our own script averages the atoms' charges, and gives any maximum of the density on a bond between two like atoms of a non-metal or metalloid to those atoms.", "The remaining notes are on the crystal's structure and ground state.", "Without a U, the gap in r²SCAN+rVV10 of a compound with moments on an open d shell can be several times too narrow.", "r²SCAN+rVV10 can choose the wrong magnetic order, or give one to a crystal that really has none."], "caution": "The crystal's structure or ground state is in some doubt; see the notes after the results.", "values": {"mean_charges_e": {"N": -1.31, "H": 0.2, "Ni": 1.39, "C": 0.77, "O": -1.25}, "charges_of_unlike_sites_e": {"H1": 0.64, "H2": 0.64, "H3": 0.1, "H4": 0.08, "H5": 0.05, "H6": 0.08, "H7": 0.07, "H8": 0.06, "H9": 0.04, "C1": 0.87, "C2": 0.85, "C3": 1.5, "C4": 0.31, "C5": 0.32}, "mean_basin_volumes_Å3": {"N": 12.1, "H": 5.1, "Ni": 8.9, "C": 8.5, "O": 15.7}}, "structure": {"cell": {"a": 8.247, "b": 11.813, "c": 7.829, "beta": 114.63}, "sites": [["N", "4e", 0.4239, 0.2153, 0.0297], ["H", "4e", 0.1234, 0.6583, 0.7444], ["H", "4e", 0.1155, 0.7037, 0.5513], ["H", "4e", 0.1566, 0.2389, -0.0543], ["H", "4e", 0.3227, 0.1254, 0.4204], ["H", "4e", 0.3119, 0.6835, 0.2869], ["H", "4e", 0.3751, 0.6269, 0.5147], ["H", "4e", 0.4531, 0.562, 0.3585], ["H", "4e", 0.5265, 0.1234, 0.6309], ["H", "4e", 0.4713, 0.6613, 0.0862], ["Ni", "2a", 0, 0, 0], ["C", "4e", 0.0063, 0.0344, 0.3805], ["C", "4e", 0.0327, 0.5788, 0.9657], ["C", "4e", 0.2631, 0.1755, -0.0018], ["C", "4e", 0.4199, 0.6423, 0.4037], ["C", "4e", 0.451, 0.1664, 0.4974], ["O", "4e", 0.0152, 0.0789, 0.2397], ["O", "4e", 0.0735, 0.6739, 0.9246], ["O", "4e", 0.1476, 0.637, 0.6346], ["O", "4e", 0.2344, 0.075, 0.0248]], "relaxed_in": "r²SCAN+rVV10", "starting_structure": "a measured one from the Crystallography Open Database"}, "ground_state": {"method": "r²SCAN+rVV10", "program": "our DFT code", "energy_above_hull_meV_per_atom": 180, "magnetic_order": "ferromagnetic", "kind_of_order_is_decided_in_this_method": false}, "notes_on_the_results": {"notes": ["The basins leave out 3% of the cell, where the density is under 0.001 electrons per bohr³.", "The remaining notes are on the crystal's structure and ground state.", "The crystal's relaxation moved far from the starting structure.", "Its volume ends 5% smaller than in the measured structure from which it began. The calculation leaves out thermal and zero-point expansion.", "The magnetic order is undecided, since the lowest states are too close to rank with confidence. The spins lie 7.1 Å or more apart and hardly couple, so they would be paramagnetic at all but the lowest temperatures.", "The gap depends on the order: in r²SCAN+rVV10 and on the same k-points, another state, with opposed spins and no net moment, has a gap that is 0.12 eV wider."]}, "run_times": {"this_property": ["Our DFT code, r²SCAN+rVV10 single point with Bader charges (78 atoms, 60 k-points, spin-polarised): 2.7 min on 16 vCPUs (AMD EPYC)."]}}